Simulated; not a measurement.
{"formula": "PdRuF6", "space_group": "P-31c", "property": "effective masses", "method": {"name": "r²SCAN without spin–orbit coupling or phonons, as the bare bands' conductivity masses, averaged over each edge's carriers at 300 K", "program": "The DFT code and BoltzTraP2 26.3.1", "known_error": "We have no test on magnets or on bands as narrow as its electrons' and holes', whose masses depend strongly on the functional, and whose real carriers often hop as small polarons."}, "notes": ["A carrier's mass is the harmonic mean over directions.", "The distance to the next band is the least at one k-point, among the states within 0.1 eV of the edge.", "The masses are averaged over magnetic domains.", "The moments are held in their order, which a real crystal may have lost at 300 K. Another order, even of nearly the same energy, can halve or double a heavy mass.", "The remaining notes are on the crystal's structure and ground state.", "r²SCAN can choose the wrong magnetic order, or give one to a crystal that really has none."], "caution": "Some of these results are doubtful; see the notes after them.", "values": {"electron_mass_mₑ": 7.5, "electron_masses_by_direction_mₑ": {"in the ab plane": 9.1, "along c": 5.6}, "electron_density_of_states_mass_mₑ": 10, "effective_density_of_conduction_states_at_300_K_per_cm3": 8.1e+20, "distance_to_the_next_conduction_band_of_its_spin_eV": 0.0, "hole_mass_mₑ": 5.0, "hole_masses_by_direction_mₑ": {"in the ab plane": 8.8, "along c": 2.7}, "hole_density_of_states_mass_mₑ": 8.7, "effective_density_of_valence_states_at_300_K_per_cm3": 6.4e+20, "distance_to_the_next_valence_band_of_its_spin_eV": 0.01}, "structure": {"cell": {"a": 4.995, "c": 9.596}, "sites": [["Pd", "2c", "1/3", "2/3", 0.25], ["Ru", "2b", 0, 0, 0], ["F", "12i", 0.0125, 0.317, 0.6182]], "relaxed_in": "r²SCAN", "starting_structure": "a calculated one from the Alexandria database"}, "ground_state": {"method": "r²SCAN", "program": "dft", "energy_above_hull_meV_per_atom": 7, "magnetic_order": "antiferromagnetic", "kind_of_order_is_decided_in_this_method": false}, "notes_on_the_results": {"notes": ["The gap of these bands, 0.52 eV, is well under HSE06's, 2.29, so their edges may be other states than the real ones, or have other shapes.", "The magnetic cell is twice as large as the crystal's primitive cell. That folds the bands, so the next band can be the same one, brought from another wavevector.", "The remaining notes are on the crystal's structure and ground state.", "The crystal lies 7 meV per atom above another structure of this formula, one from Alexandria in space group R-3.", "The magnetic order is undecided, since the states that were compared may fill their orbitals differently.", "In its magnetic order, a distortion strains the crystal by up to 0.4% and shifts atoms by up to 0.05 Å, which is averaged out in the structure that is given.", "Without a U, the gap in r²SCAN of a compound with moments on an open d shell can be several times too narrow.", "The ground state leaves out spin–orbit coupling, which is strong on Ru, and can change or remove the moments, and with them the order and any gap."]}, "run_times": {"this_property": ["r²SCAN single point with band energies, 6 runs (32 atoms, 128 k-points, spin-polarised): from 24 s (bands at 1 k-point) to 2.0 min (bands at 320 k-points) on 16 vCPUs (AMD EPYC), summing to 8.8 min.", "BoltzTraP2, band interpolation and Boltzmann transport (32 atoms, 16 bands, 562 irreducible k-points): 7 s on 4 vCPUs (AMD EPYC).", "Together these used 2.4 vCPU-hours."]}}